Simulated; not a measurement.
{"material": "amorphous SiO₂/largely crystalline HfO₂ with an oxide layer of Ge", "family": "dipole layers between amorphous silica and largely crystalline hafnia", "design": {"dopant": "Ge", "codopant": null, "share": 50}, "added_cations_1e14_per_cm2": {"Ge": 7.26}, "method": "Learned potentials made this structure. NEP89 quenched the two films, and PET-MAD relaxed them, and then, with every mass set to 25 u, melted the middle of the stack at 5000 K, held it at 3200 K for 4.5 ps, cooled it to 1400 K in 9 ps and then to 100 K, and relaxed it. r²SCAN at 500 eV (PAW, Γ point, dipole correction) then relaxed it for up to 12 steps, towards 0.12 eV/Å. Atoms tagged 0 stayed where the potentials put them, and those tagged 2 moved as one body. The undoped stacks' and crystalline oxides' values were calculated beforehand in the DFT code, with the same PAW files. A threshold shift is the vacuum step of a blank, which is the same stack with a layer of HfO₂, less this stack's.", "check_against_measurements": "This method missed its check: for six elements, differences between mean shifts were 0.32 V off, where 0.25 was allowed and predicting no change gives 0.44. That supports a large change's direction, and not its size. The other quantities are unchecked. No measured shift was compared for Ge.", "limits": "There is no silicon channel, gate metal or fixed charge, and the layer was put at the interface by hand. The potentials have no explicit long-range electrostatics. PET-MAD's energies favour large dipoles more than r²SCAN's do, so it probably exaggerates differences between layers. The slab's free faces can set its gap. The melt's height is fixed by an assumed volume for each oxide, which the added thickness mostly repeats.", "note": "This is one small glass. Its step scatters from glass to glass by 0.6 to 1.2 V, depending on the layer, so only the mean of many is a prediction. A state's shares are as the DFT code divides it among the atoms, and another division would give other shares.", "zero_of_the_shifts": "The blank only adds HfO₂ to HfO₂, which should shift nothing, yet its vacuum step lies 0.26 ± 0.05 V from that of the stack with no layer, for an unknown cause. So the zero of these shifts is unsure by about that much, and those from the blank were mostly more negative than the measured ones.", "threshold_shift_of_all_cells_V": {"mean": 0.011, "standard_error": 0.078, "cells": 122, "mean_from_the_stack_with_no_layer": 0.277}, "r2SCAN": {"vacuum_step_hafnia_less_silica_eV": -1.748, "slab_gap_eV": 4.041, "highest_filled_state_shares": {"O": 0.96, "Si": 0.0, "Hf": 0.04, "Ge": 0.0}, "lowest_empty_state_shares": {"O": 0.56, "Si": 0.02, "Hf": 0.25, "Ge": 0.17}, "threshold_shift_V": 0.223, "largest_force_left_eV_per_angstrom": 0.086, "dopants": {"Ge": {"effective_coordination_number": 3.98, "oxygen_bond_angstrom": 1.756, "share_of_its_oxygens_on_Si": 0.29, "share_of_its_oxygens_on_Hf": 0.57}}, "Si_O_Si_bridges": 42, "oxygens_on_one_Si": 12, "O_O_bonds": 0}, "structure_from_the_learned_potentials": {"cell_angstrom": [10.5, 10.5, 29.0], "elements": "O Si Si O O O Si O O O O Si O Si Si O Si Si O O O Si Si O O O O O O O O O Si O O O Si Si O O O Si O O O O Si O Si O Si O O O O Si O O Si Si O O Si Si O O Si O Si O O O Hf O O Hf O O Hf O O O Hf Hf Hf O O Hf O O Hf O O Hf O O O Hf O O O O O O Hf Hf O O O O O O O O O O O Hf Hf O O O O O O Hf Hf O O Hf O O Hf Hf Hf O O O O Hf O Hf Hf Hf O Ge O Ge O Ge O O Ge O O O O O O O Ge Ge O Ge O O Ge O", "tags": "110111100111101011111011101101111001010000000011000001100111110010010000122122112221122122111222111111122111211212221221112122122211222221111221111111111111111111111111", "positions_angstrom": [[1.414, 2.451, 9.507], [1.702, 8.092, 9.317], [0.545, 3.571, 8.768], [0.633, 9.012, 12.71], [10.045, 4.18, 9.895], [9.45, 1.571, 14.21], [5.889, 1.891, 11.946], [4.433, 6.752, 5.181], [5.133, 9.379, 5.677], [4.724, 9.879, 10.309], [4.862, 5.472, 9.416], [8.614, 3.461, 10.301], [7.313, 10.19, 9.546], [8.955, 9.348, 6.817], [4.023, 1.326, 14.296], [5.259, 4.156, 5.237], [9.809, 6.724, 10.819], [7.073, 4.322, 12.754], [5.858, 8.294, 14.212], [5.764, 1.64, 10.334], [7.313, 1.361, 12.52], [8.358, 6.497, 8.071], [3.311, 10.12, 11.084], [7.145, 0.348, 14.991], [2.557, 3.988, 11.206], [4.256, 7.725, 7.618], [8.746, 6.404, 9.641], [0.131, 5.716, 11.82], [6.817, 6.023, 7.995], [4.732, 1.181, 12.828], [5.81, 3.49, 12.173], [1.896, 4.63, 13.847], [5.795, 0.248, 9.451], [9.848, 2.943, 7.793], [9.446, 10.3, 8.031], [6.988, 9.24, 19.428], [4.066, 5.213, 5.615], [1.867, 2.472, 11.084], [5.896, 3.523, 7.647], [5.955, 1.586, 5.722], [10.474, 4.151, 5.504], [6.244, 3.152, 6.101], [1.408, 8.662, 7.854], [2.59, 8.597, 5.614], [10.284, 9.016, 5.892], [8.441, 7.936, 7.391], [8.164, 0.712, 13.753], [9.681, 10.076, 10.728], [6.064, 0.06, 6.335], [7.864, 3.404, 5.915], [1.165, 8.214, 6.321], [2.559, 4.74, 5.167], [1.379, 4.453, 7.67], [8.763, 1.866, 9.95], [2.474, 1.727, 14.284], [1.242, 4.994, 6.119], [0.971, 6.608, 6.15], [2.58, 6.72, 9.263], [9.643, 9.176, 12.089], [8.839, 0.273, 9.526], [2.812, 1.162, 11.142], [7.277, 4.058, 9.622], [9.262, 3.897, 6.579], [3.867, 6.323, 8.408], [2.272, 9.296, 10.178], [5.434, 0.229, 7.835], [4.122, 8.143, 6.02], [0.374, 7.608, 10.023], [6.134, 4.733, 8.708], [9.126, 5.378, 7.221], [7.634, 10.082, 6.178], [3.843, 5.244, 7.214], [0.228, 3.722, 17.448], [5.588, 7.757, 22.016], [5.587, 10.48, 21.823], [7.755, 2.49, 18.488], [9.088, 7.756, 22.015], [7.34, 5.27, 23.777], [0.641, 2.603, 14.257], [7.44, 1.185, 20.134], [9.09, 10.48, 21.823], [0.337, 2.83, 23.827], [9.088, 3.977, 23.404], [8.976, 5.204, 19.733], [2.608, 5.824, 15.312], [3.837, 5.271, 23.778], [9.086, 2.506, 22.015], [0.008, 7.635, 17.814], [3.837, 8.079, 23.83], [7.337, 2.829, 23.833], [9.074, 10.219, 19.799], [0.322, 6.1, 20.063], [1.931, 7.666, 18.682], [9.089, 9.226, 23.406], [0.338, 8.079, 23.829], [0.338, 0.021, 23.78], [3.898, 9.496, 19.668], [8.239, 4.523, 15.827], [9.592, 5.552, 17.705], [4.051, 4.366, 19.202], [8.866, 2.953, 16.915], [1.811, 5.453, 17.165], [2.65, 6.762, 12.169], [0.337, 5.271, 23.778], [2.088, 3.976, 23.404], [1.886, 9.628, 19.773], [7.444, 6.494, 20.231], [4.322, 10.464, 15.157], [7.338, 0.019, 23.78], [3.92, 1.626, 20.068], [3.588, 2.58, 17.27], [9.089, 5.23, 21.82], [1.823, 0.269, 18.2], [2.088, 10.479, 21.823], [5.588, 5.231, 21.822], [5.588, 2.506, 22.017], [4.53, 5.904, 15.085], [5.588, 3.977, 23.404], [7.337, 6.642, 22.304], [10.321, 4.23, 15.388], [6.528, 3.7, 16.99], [2.08, 7.59, 14.699], [2.088, 2.505, 22.015], [0.718, 1.924, 16.397], [3.838, 2.83, 23.83], [3.837, 1.39, 22.306], [5.65, 5.551, 19.684], [7.338, 8.078, 23.832], [2.087, 5.23, 21.821], [2.088, 9.226, 23.405], [9.273, 0.662, 18.041], [3.887, 6.579, 20.24], [0.337, 6.641, 22.303], [5.589, 9.227, 23.406], [0.336, 1.391, 22.305], [2.087, 7.757, 22.013], [3.838, 0.02, 23.781], [9.572, 3.367, 19.214], [0.308, 0.666, 20.293], [2.264, 5.769, 19.384], [5.868, 6.726, 18.121], [7.337, 1.391, 22.306], [3.837, 6.642, 22.304], [5.463, 0.097, 19.621], [5.966, 9.212, 16.971], [6.064, 6.577, 14.485], [8.693, 9.795, 13.21], [1.786, 5.234, 12.156], [8.379, 3.988, 11.829], [6.876, 8.122, 18.013], [0.261, 9.229, 16.623], [5.947, 1.384, 17.957], [5.875, 9.663, 15.289], [7.528, 3.8, 14.214], [4.969, 2.47, 15.021], [0.742, 2.504, 12.239], [9.012, 7.712, 11.814], [6.569, 5.864, 12.945], [7.353, 6.309, 15.625], [1.656, 3.559, 19.02], [0.376, 0.384, 17.205], [3.245, 2.813, 18.974], [3.308, 9.417, 12.568], [2.135, 8.217, 13.05], [10.403, 8.756, 19.496], [7.12, 4.077, 19.53], [5.256, 2.533, 16.723], [8.56, 7.999, 17.733]]}, "structure_after_r2SCAN": {"cell_angstrom": [10.5, 10.5, 29.0], "elements": "O Si Si O O O Si O O O O Si O Si Si O Si Si O O O Si Si O O O O O O O O O Si O O O Si Si O O O Si O O O O Si O Si O Si O O O O Si O O Si Si O O Si Si O O Si O Si O O O Hf O O Hf O O Hf O O O Hf Hf Hf O O Hf O O Hf O O Hf O O O Hf O O O O O O Hf Hf O O O O O O O O O O O Hf Hf O O O O O O Hf Hf O O Hf O O Hf Hf Hf O O O O Hf O Hf Hf Hf O Ge O Ge O Ge O O Ge O O O O O O O Ge Ge O Ge O O Ge O", "tags": "110111100111101011111011101101111001010000000011000001100111110010010000122122112221122122111222111111122111211212221221112122122211222221111221111111111111111111111111", "positions_angstrom": [[1.418, 2.434, 9.473], [1.718, 8.099, 9.312], [0.545, 3.571, 8.768], [0.681, 9.026, 12.676], [10.063, 4.188, 9.89], [9.544, 1.665, 14.167], [5.971, 1.903, 11.907], [4.433, 6.752, 5.181], [5.133, 9.379, 5.677], [4.775, 9.875, 10.303], [4.863, 5.473, 9.417], [8.632, 3.464, 10.279], [7.338, 10.183, 9.535], [8.955, 9.348, 6.817], [4.121, 1.37, 14.244], [5.259, 4.156, 5.237], [9.833, 6.742, 10.813], [7.115, 4.363, 12.713], [5.994, 8.402, 14.106], [5.813, 1.647, 10.301], [7.413, 1.401, 12.46], [8.358, 6.497, 8.071], [3.362, 10.133, 11.061], [7.23, 0.47, 14.938], [2.607, 4.012, 11.102], [4.256, 7.725, 7.618], [8.766, 6.418, 9.639], [0.19, 5.734, 11.793], [6.817, 6.023, 7.995], [4.825, 1.173, 12.781], [5.867, 3.499, 12.151], [2.039, 4.651, 13.752], [5.827, 0.248, 9.437], [9.848, 2.943, 7.793], [9.446, 10.3, 8.031], [7.215, 9.418, 19.31], [4.066, 5.213, 5.615], [1.931, 2.485, 11.023], [5.896, 3.523, 7.647], [5.955, 1.586, 5.722], [10.474, 4.151, 5.504], [6.244, 3.152, 6.101], [1.408, 8.662, 7.854], [2.59, 8.597, 5.614], [10.284, 9.016, 5.892], [8.441, 7.936, 7.391], [8.269, 0.79, 13.71], [9.699, 10.085, 10.72], [6.064, 0.06, 6.335], [7.864, 3.404, 5.915], [1.165, 8.214, 6.321], [2.559, 4.74, 5.167], [1.379, 4.453, 7.67], [8.784, 1.869, 9.933], [2.576, 1.773, 14.207], [1.242, 4.994, 6.119], [0.971, 6.608, 6.15], [2.568, 6.708, 9.25], [9.683, 9.189, 12.081], [8.858, 0.277, 9.52], [2.883, 1.182, 11.085], [7.292, 4.058, 9.606], [9.262, 3.897, 6.579], [3.867, 6.323, 8.408], [2.323, 9.29, 10.171], [5.434, 0.229, 7.835], [4.122, 8.143, 6.02], [0.382, 7.65, 10.026], [6.134, 4.733, 8.708], [9.126, 5.378, 7.221], [7.634, 10.082, 6.178], [3.843, 5.244, 7.214], [0.407, 3.892, 17.381], [5.81, 7.966, 21.922], [5.809, 10.689, 21.728], [7.926, 2.673, 18.398], [9.31, 7.966, 21.92], [7.562, 5.48, 23.683], [0.755, 2.692, 14.191], [7.651, 1.367, 20.041], [9.312, 10.689, 21.729], [0.559, 3.039, 23.733], [9.31, 4.187, 23.31], [9.18, 5.394, 19.636], [2.746, 5.856, 15.22], [4.059, 5.48, 23.683], [9.308, 2.715, 21.92], [0.227, 7.812, 17.682], [4.059, 8.288, 23.735], [7.559, 3.038, 23.739], [9.297, 10.416, 19.706], [0.528, 6.29, 19.978], [2.138, 7.842, 18.59], [9.311, 9.436, 23.312], [0.56, 8.288, 23.735], [0.56, 0.23, 23.686], [4.104, 9.678, 19.616], [8.401, 4.665, 15.722], [9.785, 5.718, 17.615], [4.247, 4.553, 19.114], [9.048, 3.128, 16.85], [1.975, 5.595, 17.09], [2.704, 6.799, 12.087], [0.559, 5.48, 23.683], [2.31, 4.186, 23.31], [2.096, 9.811, 19.68], [7.655, 6.688, 20.14], [4.42, 10.524, 15.126], [7.56, 0.229, 23.686], [4.138, 1.815, 19.981], [3.771, 2.746, 17.191], [9.311, 5.44, 21.726], [2.041, 0.43, 18.095], [2.31, 10.689, 21.728], [5.81, 5.44, 21.727], [5.81, 2.715, 21.923], [4.662, 6.038, 15.014], [5.81, 4.186, 23.31], [7.559, 6.851, 22.21], [10.477, 4.37, 15.287], [6.687, 3.828, 16.886], [2.137, 7.59, 14.63], [2.31, 2.714, 21.921], [0.9, 2.1, 16.322], [4.06, 3.039, 23.736], [4.059, 1.6, 22.211], [5.853, 5.738, 19.59], [7.56, 8.288, 23.737], [2.309, 5.44, 21.727], [2.31, 9.436, 23.311], [9.498, 0.825, 17.942], [4.099, 6.77, 20.148], [0.559, 6.85, 22.209], [5.811, 9.436, 23.312], [0.558, 1.6, 22.21], [2.309, 7.966, 21.919], [4.06, 0.23, 23.687], [9.759, 3.551, 19.138], [0.536, 0.846, 20.193], [2.469, 5.956, 19.305], [6.106, 6.876, 18.021], [7.559, 1.6, 22.212], [4.059, 6.851, 22.209], [5.675, 0.256, 19.527], [6.125, 9.325, 16.889], [6.193, 6.685, 14.387], [8.783, 9.845, 13.222], [1.859, 5.26, 12.07], [8.419, 4.018, 11.796], [7.103, 8.282, 17.909], [0.483, 9.403, 16.502], [6.133, 1.521, 17.861], [5.989, 9.753, 15.21], [7.608, 3.887, 14.175], [5.077, 2.532, 14.932], [0.818, 2.536, 12.185], [9.048, 7.72, 11.833], [6.607, 5.906, 12.855], [7.514, 6.441, 15.492], [1.852, 3.729, 18.949], [0.59, 0.545, 17.109], [3.445, 2.999, 18.89], [3.353, 9.449, 12.552], [2.182, 8.234, 12.988], [10.603, 8.947, 19.36], [7.318, 4.274, 19.42], [5.426, 2.647, 16.618], [8.774, 8.14, 17.577]]}, "run_times": ["melt and quench of 2 cells with the learned potential PET-MAD, 64 runs (168 atoms): 2,081 to 5,471 s each on 4 vCPUs (AMD EPYC, Intel Xeon).", "r²SCAN relaxation, 127 runs (168 atoms): 105 to 749 s each on 16 vCPUs (AMD EPYC, Intel Xeon).", "HSE06 single point, 4 runs (168 atoms): 431 to 1,491 s each on 16 vCPUs (AMD EPYC, Intel Xeon)."]}